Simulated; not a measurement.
{"formula": "Gd2Re2Si2B", "space_group": "C2/m", "property": "Bader charges", "method": {"name": "r²SCAN, with Bader's analysis of the density", "program": "our DFT code", "known_error": "In our tests on over 100 crystals, our DFT code's and VASP's mean charges of an element differed by 0.01 e in the median, and by about 0.3 e at most, in perchlorates, where our DFT code's match a calculation with all the electrons."}, "notes": ["A Bader charge is not an oxidation state: in a salt it's usually smaller, and in an alloy it also counts how the atoms share the space.", "Our own script averages the atoms' charges, and gives any maximum of the density on a bond between two like atoms of a non-metal or metalloid to those atoms.", "Electrons between the atoms, as in an electride, count as an atom's unless the density has a maximum there.", "The values leave out spin–orbit coupling.", "The remaining notes are on the crystal's structure and ground state.", "r²SCAN can choose the wrong magnetic order in a metal."], "caution": "The crystal's structure or ground state is in some doubt; see the notes after the results.", "structure": {"cell": {"a": 10.847, "b": 4.056, "c": 6.993, "beta": 126.25}, "sites": [["Gd", "4i", 0.4227, 0, 0.6934], ["Re", "4i", 0.216, 0, 0.088], ["Si", "4i", 0.1386, 0, 0.6777], ["B", "2a", 0, 0, 0]], "relaxed_in": "r²SCAN", "starting_structure": "a calculated one, made by putting other elements into a structure from the Materials Project or the Crystallography Open Database and relaxing it with the learned potential PET-OMat"}, "values": {"mean_charges_e": {"Gd": 1.58, "Re": -0.52, "Si": -0.6, "B": -0.91}, "mean_basin_volumes_Å3": {"Gd": 17.0, "Re": 20.3, "Si": 18.4, "B": 12.7}}, "ground_state": {"method": "r²SCAN", "program": "our DFT code", "energy_above_hull_meV_per_atom": 9, "magnetic_order": "ferromagnetic", "kind_of_order_is_decided_in_this_method": false}, "notes_on_the_results": {"notes": ["The remaining notes are on the crystal's structure and ground state.", "The magnetic order is undecided, since the lowest states are too close to rank with confidence."]}, "run_times": {"this_property": ["Our DFT code, r²SCAN single point with Bader charges (7 atoms, 672 k-points, spin-polarised): 27 s on 16 vCPUs (AMD EPYC)."]}}